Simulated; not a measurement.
{"formula": "GaAs", "space_group": "F-43m", "property": "the optical frequencies, with the atoms that move in each", "method": {"name": "lattice dynamics at Γ, starting from the crystal as relaxed in vdW-DF3-opt2", "program": "VASP 6.6.1", "run_in": "vdW-DF3-opt2", "as_run": ["VASP calculated the vibrations at Γ from displacements in vdW-DF3-opt2, for the relaxed crystal."], "in_general": "The harmonic frequencies at the zone centre of the primitive cell are calculated in the ground state's own method and magnetic order, for a metal or an insulator. They leave out the longitudinal shift, anharmonicity and the rest of the zone, so they can't show that a crystal is stable. Against 15 or more crystals' measurements, r²SCAN's and HSE06's highest frequency was typically 2 or 3% off, more if soft. Our DFT code gives the force constants, or VASP the forces on displaced atoms, from which our own scripts take them. The scripts impose the crystal's symmetry and the acoustic sum rule, and find the modes."}, "notes": ["VASP calculated the vibrations at Γ from displacements in vdW-DF3-opt2, for the relaxed crystal."], "structure": {"cell": {"a": 5.704}, "sites": [["Ga", "4a", 0, 0, 0], ["As", "4c", 0.25, 0.25, 0.25]], "relaxed_in": "vdW-DF3-opt2", "starting_structure": "a measured one from the Crystallography Open Database"}, "values": {"lowest_optical_vibration_at_Γ_in_cm⁻¹": 256, "highest_vibration_at_Γ_without_the_longitudinal_shift_in_cm⁻¹": 256}, "notes_on_the_results": {"notes": ["Optical vibrations at Γ in cm⁻¹: 256 (×3). Its kinetic energy is 52% Ga and 48% As. In a polar crystal these are the transverse frequencies.", "Each element's frequency in cm⁻¹, if one of its atoms moved in every primitive cell, all in step, with the other atoms held, as a root mean square over sites and directions: Ga 185 and As 178. The root mean square of all the frequencies at Γ, with the three acoustic ones as zero, is 181 cm⁻¹."]}, "run_times": {"this_calculation": ["VASP, vdW-DF3-opt2 forces in one displaced cell for Γ phonons, 2 runs (2 atoms, 9×9×9 k-mesh): 3.5 min each on 16 vCPUs (AMD EPYC)."]}}